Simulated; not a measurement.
{"formula": "La4SbP2", "space_group": "Cmcm", "property": "phonon-limited electrical resistivity", "method": {"name": "An attempt at harmonic phonons and their coupling to each spin's electrons by linear response in PBEsol, without spin–orbit coupling", "program": "dft", "known_error": "It leaves out magnons and disorder of the spins, and in our tests it gave 0.24 to 0.79 times the measured resistivities of seven magnets that are ordered at 300 K, and Fe's current a polarisation of 21%, against 77% measured in a film (arXiv:2412.20531)."}, "notes": ["It's in PBEsol since we don't run r²SCAN's linear response on magnets.", "The remaining notes are on the crystal's structure and ground state.", "r²SCAN+rVV10 can give a metal moments that are too large, or that the real one lacks, and can choose the wrong order."], "caution": "The crystal's structure or ground state is in some doubt; see the notes after the results.", "values": {"resistivity_300K_microohm_cm": null}, "structure": {"cell": {"a": 4.339, "b": 13.986, "c": 14.339}, "sites": [["La", "4a", 0, 0, 0], ["La", "4c", 0, 0.4384, 0.25], ["La", "8f", 0, 0.2677, 0.6167], ["Sb", "4c", 0, 0.1069, 0.25], ["P", "8f", 0, 0.3644, 0.0605]], "relaxed_in": "r²SCAN+rVV10", "starting_structure": "a calculated one from the Alexandria database"}, "ground_state": {"method": "r²SCAN+rVV10", "program": "dft", "energy_above_hull_meV_per_atom": 28, "magnetic_order": "ferromagnetic", "kind_of_order_is_decided_in_this_method": false}, "notes_on_the_results": {"notes": ["No value is given. PBEsol loses its moments, so the response would be of another state than the ground state's. Either state may be the real one.", "The remaining notes are on the crystal's structure and ground state.", "The magnetic order is undecided, since a rougher run with opposed spins, which are slight within the atomic spheres, ended near or below parallel spins and wasn't followed up."]}, "run_times": {"this_property": ["PBEsol single point, 2 runs (14 atoms): 41 s (240 k-points) and 62 s (24 k-points, spin-polarised) on 4 vCPUs (Intel Xeon).", "PBEsol single point (14 atoms, 240 k-points, spin-polarised): 39 s on 16 vCPUs (Intel Xeon).", "PBEsol relaxation (14 atoms, 96 k-points, spin-polarised, 7 steps): 2.2 min on 16 vCPUs (Intel Xeon).", "Together these used 53 vCPU-minutes."]}}